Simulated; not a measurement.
{"formula": "Dy3Ni13B2", "space_group": "P6/mmm", "property": "electric field gradients and quadrupole couplings", "method": {"name": "r²SCAN", "program": "our DFT code", "known_error": "In our tests on 74 crystals, none a known magnet or with a U, 83 quadrupole couplings lay typically 10% from the measured ones, but small ones can be far off, and in four salts with nearly degenerate d orbitals Fe's Mössbauer splittings were mostly 1.6 to 3 times too large."}, "notes": ["The gradients are for atoms at rest. Vzz is the tensor's principal value of largest size. A coupling is the size of eQVzz/h, for the isotope's tabulated quadrupole moment Q (Stone, IAEA, INDC(NDS)-0833, 2021). A site's number counts its element's sites in the structure's order.", "The gradients are those of the magnetic state, whose order, uneven filling of the orbitals or slight distortion can give a site a gradient or an asymmetry that the structure's symmetry forbids. Where it makes a site's atoms differ, the largest is given. An NQR line leaves out the hyperfine field of that order, which would split it.", "In our tests on five metals of lanthanides with 4f in the core, each relaxed in both codes, our DFT code's and VASP's gradients at atoms other than the lanthanide and Pt differed by up to a quarter, and small ones and their asymmetries by more.", "Any hyperfine field from the 4f moments of Dy is left out.", "The remaining notes are on the crystal's structure and ground state.", "Dy is calculated as trivalent, with its 4f electrons held in the core, so their moment and levels are left out. Its PAW file is pslibrary's, regenerated with an added f projector that was set by agreement with VASP."], "caution": "Some of these results are doubtful; see the notes after them.", "values": {"sites": {"Dy1": {"Vzz_1e21_V_per_m2": null}, "Dy2": {"Vzz_1e21_V_per_m2": null}, "Ni1": {"Vzz_1e21_V_per_m2": -0.69, "asymmetry": 0.71, "isotope": "61Ni", "quadrupole_coupling_size_MHz": 2.7, "highest_NQR_line_MHz": 1.46}, "Ni2": {"Vzz_1e21_V_per_m2": null}, "Ni3": {"Vzz_1e21_V_per_m2": -3.73, "asymmetry": 0.01, "isotope": "61Ni", "quadrupole_coupling_size_MHz": 14.6, "highest_NQR_line_MHz": 7.31}, "B": {"Vzz_1e21_V_per_m2": -0.63, "asymmetry": 0.0, "Vzz_axis": "along c", "isotope": "11B", "quadrupole_coupling_size_MHz": 0.619, "highest_NQR_line_MHz": 0.309}}}, "structure": {"cell": {"a": 4.895, "c": 10.793}, "sites": [["Dy", "1a", 0, 0, 0], ["Dy", "2e", 0, 0, 0.3274], ["Ni", "3g", 0.5, 0, 0.5], ["Ni", "4h", "1/3", "2/3", 0.3198], ["Ni", "6i", 0.5, 0, 0.134], ["B", "2c", "1/3", "2/3", 0]], "relaxed_in": "r²SCAN", "starting_structure": "a calculated one from the Materials Project"}, "ground_state": {"method": "r²SCAN", "program": "our DFT code", "energy_above_hull_meV_per_atom": 3, "magnetic_order_without_4f_moments": "antiferromagnetic", "kind_of_order_is_decided_in_this_method": false}, "notes_on_the_results": {"notes": ["In 10²¹ V/m², Vzz comes out as +18.7 (asymmetry 0.00) at Dy1 and +13.0 (asymmetry 0.00) at Dy2. That isn't given as a value, since the 4f electrons are frozen as a round shell, which leaves out their own gradient.", "In 10²¹ V/m², Vzz comes out as +0.18 (asymmetry 0.00) at Ni2. That isn't given as a value, since it changes much with the k-points.", "By Löwdin's projections, B's p orbital along the axis of Vzz holds 1.02 electrons, and the two across it 0.90 each on average. These counts move charge from anions to cations, so they compare only between sites with like neighbours, and to about 0.03 electron. In our tests an imbalance of under 0.2 electron followed the gradient poorly.", "The gradient at Ni1 and Ni3 is less sure than the known error says. In our repeats of gradients over 0.3 × 10²¹ V/m² that passed our other checks, our DFT code's and VASP's sizes differed by over a quarter at 17 of 48 sites of Ni and 12 of 44 of Ir, against 4% of all others.", "At Ni1 and Ni3, a coarser mesh of k-points may change the gradient by up to a quarter, or by 0.04 × 10²¹ V/m² where it is small.", "The remaining notes are on the crystal's structure and ground state.", "The magnetic order is undecided, since the lowest states are too close to rank with confidence. DFT often gives a metal weak moments, outside its 4f shells, that the real one lacks, so this one's may not be real. In the real crystal, ordered 4f spins can induce such weak moments, and set their order."]}, "run_times": {"this_property": ["Our DFT code, r²SCAN single point with electric field gradients, 2 runs (36 atoms, spin-polarised): 59 s (162 k-points) and 78 s (363 k-points) on 16 vCPUs (AMD EPYC).", "Our DFT code, r²SCAN single point (36 atoms, 300 k-points, spin-polarised): 89 s on 16 vCPUs (AMD EPYC).", "Together these used 60 vCPU-minutes."]}}